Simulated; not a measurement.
{"formula": "ZnSe", "space_group": "Fm-3m", "property": "optical response and colour of a metal", "method": {"name": "r²SCAN", "program": "dft", "known_error": "In our tests on 21 metals, its reflectance near 633 nm missed the measured one by 4 percentage points in the median, but by 19 to 28 in copper, TiN and AuAl₂, and in an earlier test by 38 in VN."}, "notes": ["The spectrum is that of independent particles, without local fields or spin–orbit coupling. The free electrons' damping isn't calculated, but taken as 0.1 eV. The transitions between bands are smeared by 0.1 eV, and their lifetimes, which would smooth peaks and dips, are left out.", "A reflectance is a flat surface's at normal incidence, and the colour is that of its mirror reflection in daylight. They and ε are means over polarisations. The film is free-standing and has that mean ε, and the sunlight is AM1.5G. The sphere is far smaller than the wavelength, and a value for a range is a mean over photon energy.", "The lowest plasmon is taken as the first energy at which ε₁ rises through zero with an ε₂ under 2, or under 5 if that zero is sharp. The strongest peak of energy loss can lie far higher."], "structure": {"cell": {"a": 5.316}, "sites": [["Zn", "4a", 0, 0, 0], ["Se", "4b", 0.5, 0.5, 0.5]], "relaxed_in": "r²SCAN", "starting_structure": "a calculated one from the Materials Cloud three-dimensional crystals database, as copied in the data set Massive Atomic Diversity"}, "values": {"unscreened_plasma_energy_of_free_electrons_eV": 2.37, "lowest_plasmon_eV": 0.71, "interband_onset_eV": 2.31, "width_of_clear_window_above_plasmon_eV": 1.6, "reflectance_percent": {"450 nm": 39, "550 nm": 35, "633 nm": 31, "650 nm": 30}, "permittivity_at_633_nm": {"ε1": 12, "ε2": 0.09}, "interband_ε2": {"0.5 eV": 0.0, "0.75 eV": 0.0, "1 eV": 0.0, "1.25 eV": 0.0, "1.5 eV": 0.0, "2 eV": 0.04, "3 eV": 7.9, "5 eV": 10}, "colour_CIELAB": {"L*": 65, "a*": -3, "b*": -5, "C*": 6}, "sunlight_absorbed_by_an_opaque_piece_percent": 70, "daylight_through_a_10_nm_film_percent": 60, "absorption_of_a_small_sphere_in_water_um2_per_um3": {"400 to 700 nm": 2.3, "700 to 1350 nm": 0.33}, "mean_interband_ε2_from_800_to_2500_nm": 0.0}, "ground_state": {"method": "r²SCAN", "program": "dft", "energy_above_hull_meV_per_atom": 319, "magnetic_order": "none"}, "notes_on_the_results": {"notes": ["With the transitions between bands, the lowest plasmon lies at 0.71 eV, where the mean ε₁ rises through zero and ε₂, with the free electrons' part, is 1.5.", "Up to 8 eV, the mean ε₂ of the transitions between bands has a local peak of 26 at 4.6 eV. It first reaches 1 at 2.31 eV. It stays under 1 from the plasmon up to 2.31 eV, which is a clear window of 1.60 eV.", "Between 0.5 and 5 eV, a small sphere of it in water absorbs with its most prominent peak at 0.63 eV, where its cross-section for each volume is 30 μm² per μm³ and ε is −3.1 + 2.2i. By 5 eV that cross-section has risen further, to 48. The sphere's plasmon needs ε₁ near −3.5 and a small ε₂.", "The remaining notes are on the crystal's structure and ground state.", "The crystal lies 319 meV per atom above another structure of this formula, a measured one (COD 9008857) in space group F-43m."]}, "run_times": {"this_property": ["r²SCAN single point with independent-particle optics (2 atoms, 12×12×12 k-mesh, 12 empty bands): 12 s on 4 vCPUs (AMD EPYC)."]}}